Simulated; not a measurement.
{"formula": "Sr8ON3", "space_group": "P6_3mc", "property": "relaxed structure and formation energy", "method": {"name": "r²SCAN+rVV10", "program": "dft"}, "notes": ["The hull is built from a list of measured and predicted phases of these elements, in the same method. Most of those were relaxed by a learned potential and then loosely by DFT, which in a few left the potential's cell as it was.", "The states at the Fermi level are averaged over about 0.1 eV.", "A label such as Sr1 counts that element's sites, in the structure's order.", "The formation energy is relative to fcc Sr (ferromagnetic in r²SCAN+rVV10, unlike the real metal; the moments lower that metal by about 8 meV per Sr atom), O₂ molecules and N₂ molecules.", "Our list of phases has no other structure of this formula, so none was compared."], "caution": "Some of these results are doubtful; see the notes after them.", "values": {"formation_energy_eV_per_atom": -0.948, "energy_above_hull_meV_per_atom": 102, "cohesive_energy_eV_per_atom": 3.68, "band_gap_eV": 0.0, "states_at_fermi_level_per_eV_per_atom": 0.37, "unenhanced_sommerfeld_coefficient_mJ_per_K2_per_mol_of_atoms": 0.86, "density_g_per_cm3": 3.84, "volume_Å3_per_atom": 27.33, "magnetic_order": "ferromagnetic", "kind_of_order_is_decided_in_this_method": false, "net_moment_μB_per_formula_unit": 1.15, "dimensions_of_bonding": 3, "is_polar": true, "nearest_neighbours_Å": {"Sr–N": 2.57, "Sr–O": 2.57}, "neighbours": {"Sr1": "3 N at 2.57 Å [SrN₃, with angles of 97°]", "Sr2": "3 N at 2.57 Å [SrN₃, with angles of 96°]", "Sr3": "2 N at 2.62 Å (94° apart) and 1 O at 2.89 Å [SrN₂O, with angles of 94 and 131°]", "Sr4": "1 O at 2.57 Å and 2 N at 2.63 Å [SrON₂, with angles of 93 and 97°]", "O": "6 Sr (3 at 2.57 and 3 at 2.89 Å) [OSr₆ octahedron, uneven bonds, angles 84 to 96°]", "N": "6 Sr (2 at 2.57, 2 at 2.62 and 2 at 2.63 Å) [NSr₆ octahedron, angles 82 to 95°]"}, "shortest_distances_of_other_pairs_Å": {"Sr–Sr": 3.44}, "lowest_mixture_of_other_formulas": [{"formula": "Sr2N", "space_group": "R-3m", "share_of_atoms": 0.75, "formation_energy_eV_per_atom": -0.724, "structure_is_from": "the Materials Project"}, {"formula": "SrO", "space_group": "Fm-3m", "share_of_atoms": 0.167, "formation_energy_eV_per_atom": -3.043, "structure_is_from": "the Materials Project"}, {"formula": "Sr", "share_of_atoms": 0.083}], "energy_above_that_mixture_meV_per_atom": 102}, "structure": {"cell": {"a": 7.656, "c": 12.924}, "sites": [["Sr", "2a", 0, 0, 0], ["Sr", "2b", "1/3", "2/3", 0.2033], ["Sr", "6c", 0.1643, 0.8357, 0.7113], ["Sr", "6c", 0.4831, 0.5169, 0.9785], ["O", "2b", "1/3", "2/3", 0.8527], ["N", "6c", 0.1676, 0.8324, 0.1007]], "relaxed_in": "r²SCAN+rVV10", "before_relaxation": {"source": "a calculated one from the Alexandria database", "space_group": "P6_3mc", "cell": {"a": 7.749, "c": 13.071}, "sites": [["Sr", "2a", 0, 0, 0], ["Sr", "2b", "1/3", "2/3", 0.2033], ["Sr", "6c", 0.1629, 0.8371, 0.7112], ["Sr", "6c", 0.4834, 0.5166, 0.9798], ["O", "2b", "1/3", "2/3", 0.8607], ["N", "6c", 0.1666, 0.8334, 0.1021]]}}, "notes_on_the_results": {"notes": ["DFT reaches this structure both by itself and after a learned potential has taken the relaxation's first steps. No distortion of lower symmetry was looked for, except any that an order of spins or orbitals brings, so the crystal may be unstable against one.", "Through their 3 N, Sr1 and Sr2 each share edges with 3 Sr, and corners with 9 Sr (Sr–N–Sr 95 to 179°). Through its 1 O and 2 N, Sr3 shares an edge with 1 Sr, and corners with 13 Sr (Sr–N/O–Sr 84 to 180°). Through its 1 O and 2 N, Sr4 shares edges with 3 Sr, and corners with 9 Sr (Sr–N/O–Sr 93 to 180°).", "The magnetic order is undecided, since a rougher run with opposed spins, which are slight within the atomic spheres, ended near or below parallel spins and wasn't followed up. DFT often gives a metal weak moments that the real one lacks, so this one's may not be real."], "on_the_method": {"known_error": "On compounds with a large volume per atom in our tests, it missed measured formation enthalpies by 0.06 eV per atom and volumes by 1.7% on average. Its competing phases and elements may have used any of our builds. Put on one zero, their energies agreed within 0.13 meV per atom in nine of ten, but about one magnetic run in fifty ended in another state."}}, "run_times": {"relaxation_and_ground_state": ["The learned potential PET-MAD, first guess at the structure, which DFT may not use (24 atoms): 9 s on 4 vCPUs (AMD EPYC).", "r²SCAN+rVV10 single point, 2 runs (24 atoms, 18 k-points, spin-polarised): 55 to 58 s each on 4 vCPUs (Intel Xeon).", "r²SCAN+rVV10 single point, 12 runs: from 11 s (24 atoms, 75 k-points, light settings) to 1.8 min (24 atoms, 75 k-points, spin-polarised, light settings) on 16 vCPUs (Intel Xeon), summing to 9.4 min.", "r²SCAN+rVV10 relaxation, 3 runs (24 atoms): from 20 s (75 k-points, 5 steps) to 85 s (75 k-points, spin-polarised, 5 steps) on 16 vCPUs (Intel Xeon), summing to 2.5 min.", "r²SCAN+rVV10 single point with band energies, 2 runs (24 atoms, 196 k-points, spin-polarised): 95 s (bands at 19 k-points) and 2.2 min (bands at 56 k-points) on 16 vCPUs (Intel Xeon).", "Together these used 4.3 vCPU-hours."]}}